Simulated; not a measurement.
{"title": "Y in place of Al, by its depth in AlN(000-1)-2×2 with Al adatoms", "sort": "surface segregation", "process": "epitaxy on AlN from the vapour, or its doping, pretreatment or contamination", "equation": "Y (deep) + Al (shallow) → Y (shallow) + Al (deep)", "surface": "AlN(000-1)-2×2 with Al adatoms: the face that ends in N, with one adatom over a hollow and one rest atom in each 2×2 unit. It is clean.", "series": [{"series": "surface segregation, as the dopant changes (its sublattice: cation sites; crystal: AlN; face: (000-1)-2×2 with metal adatoms; cover: none)", "what_changes": "the dopant", "here": "Y"}, {"series": "surface segregation, as the crystal changes (dopant: Y; its sublattice: cation sites; face: (000-1)-2×2 with metal adatoms; cover: none)", "what_changes": "the crystal", "here": "AlN"}, {"series": "surface segregation, as the face changes (dopant: Y; its sublattice: cation sites; crystal: AlN; cover: none)", "what_changes": "the face", "here": "(000-1)-2×2 with metal adatoms"}], "method": {"slab": "The slab has 10 atomic layers, and was built at the bulk's r²SCAN+rVV10 lattice constants. Its lowest two layers are held, as is the underside's ending of H on three dangling bonds in four and NH₃ on the fourth. The top's reconstruction and cover were chosen, and weren't tested against others. The dopant was relaxed from the lattice's sites. No other form, such as an interstitial, was searched for. For this record DFT relaxed all but the 45 held atoms of the slab's 144 (Al₆₂YN₆₃H₁₈), in a periodic cell of 10.75 by 10.75 Å at 120° (1.00 nm²) that is 27.5 Å high.", "dft": "Plane-wave PAW DFT in our DFT code, with a cutoff of 510 eV (around which the plane waves fade out), a 2×2 mesh of k-points shifted from Γ by 0.5 and 0.5 of a step, Gaussian smearing of 0.02 eV and a dipole correction. Structures were converged on r²SCAN+rVV10's own forces, to 0.03 eV/Å unless a doubt says otherwise, by our optimiser, in which a learned potential only chooses the next point. Each energy is then a single point with a search for lower electronic states, magnetic ones included. The values in HSE06-D3(BJ), rev-vdW-DF2, RPBE and ωB97M-V are such single points on r²SCAN+rVV10's structures, and not those methods' own minima or saddles. RPBE has no dispersion term, so can put a state that dispersion binds, as it does a large adsorbed molecule, far too high.", "search": "Each slab was relaxed by DFT from the built lattice, with no search for rebuilt forms, so a lower form may exist."}, "known_errors": ["This sort of step missed our check against measurements. Against 6 measured segregation enthalpies on Si(001) and Ge(001), r²SCAN+rVV10 was off by 0.29 eV on average (53% of their mean size), and too low in 4. On the same structures the error was 0.30 eV (53%) in HSE06-D3(BJ), 0.26 eV (47%) in rev-vdW-DF2, 0.28 eV (51%) in RPBE. Of 9 differences over 0.3 eV between those cases, r²SCAN+rVV10 had the right sign in 8, and was off by 0.39 eV (72%) on average. The references are all one laboratory's, from growth that may not have reached equilibrium, and no compound was checked.", "On our structures, mostly of non-metals, VASP's single points repeated 133 of r²SCAN+rVV10's barriers to 0.008 eV on average (1% of their mean size), and 159 reaction energies to 0.012 eV (1%). A finer k-mesh moved such values by under 0.01 eV on average (under 1%), and by 0.17 eV at most.", "Segregation energies can depend more on the k-mesh than that average, where the dopant gives a carrier. A dopant can also give its carrier to the surface's own states, and its energy then needn't have levelled off by the deep reference's layer.", "Energies are electronic ones, extrapolated to no smearing, with no zero-point, thermal or entropy terms and no spin–orbit coupling. They hold for this slab and coverage, and the slab's size wasn't varied for this case."], "values": [{"quantity": "segregation energy to an adatom's place", "definition": "The neutral slab's energy with the Y atom there, less that with it in the sixth atomic layer, so it's negative where the shallower site is favoured. There is one Y atom to 100 Å² of the face, so neither state is the dilute bulk's. Where a layer has several such sites, the lowest counts.", "eV": {"r²SCAN+rVV10": -3.19, "HSE06-D3(BJ)": -3.01, "rev-vdW-DF2": -3.12, "RPBE": -3.33, "ωB97M-V": -3.2}, "agreement": "The slab's 4 methods with dispersion agree on the sign, and span 0.19 eV, or 6% of r²SCAN+rVV10's value. RPBE, without dispersion, has the same sign as r²SCAN+rVV10."}, {"quantity": "segregation energy to the second atomic layer", "definition": "As for the value before, at this site.", "eV": {"r²SCAN+rVV10": -2.5, "HSE06-D3(BJ)": -2.47, "rev-vdW-DF2": -2.32, "RPBE": -2.34, "ωB97M-V": -2.62}, "agreement": "The slab's 4 methods with dispersion agree on the sign, and span 0.30 eV, or 12% of r²SCAN+rVV10's value. RPBE, without dispersion, has the same sign as r²SCAN+rVV10."}, {"quantity": "segregation energy to the fourth atomic layer", "definition": "As for the value before, at this site.", "eV": {"r²SCAN+rVV10": -0.05, "HSE06-D3(BJ)": -0.02, "rev-vdW-DF2": -0.06, "RPBE": -0.08, "ωB97M-V": -0.06}, "agreement": "The slab's 4 methods with dispersion agree on the sign, and span 0.04 eV. RPBE, without dispersion, has the same sign as r²SCAN+rVV10."}], "states": {"about": "All of these are r²SCAN+rVV10's, unless a key names another method. An atom's number is its place in the cell, and a bonded neighbour is any atom within about 1.3 times the sum of the covalent radii, which at a saddle can be a mere contact. A slab's gap and edges are those of the whole thin slab at its k-points, surface states and underside included, so they aren't the material's own. Those points omit Γ, so they can overstate even the slab's gap, and serve only to compare states. The dipole is the whole cell's, and is positive where its positive end is on top.", "each": [{"state": "Y in an adatom's place", "formula": "Al₆₂YN₆₃H₁₈", "forms_relaxed_by_dft": 1, "bonded_neighbours_Å": {"Y143": "N5 2.19, N8 2.19, N10 2.19"}, "bader_charges_e": {"Y143": 1.93}, "gap_eV": {"r²SCAN+rVV10": 1.32, "HSE06-D3(BJ)": 1.88}, "band_edges_from_the_vacuum_eV": {"r²SCAN+rVV10": {"highest_filled": -3.01, "lowest_empty": -1.68}, "HSE06-D3(BJ)": {"highest_filled": -3.32, "lowest_empty": -1.44}}, "dipole_e_Å": 1.73, "positions_Å": "N5 1.83 3.17 18.94; N8 4.41 4.66 18.94; N10 1.83 6.14 18.94; Y143 2.69 4.66 20.29"}, {"state": "Y in the second atomic layer", "formula": "Al₆₂YN₆₃H₁₈", "forms_relaxed_by_dft": 2, "bonded_neighbours_Å": {"Y15": "N5 2.20, N3 2.20, N1 2.20, N27 2.34"}, "bader_charges_e": {"Y15": 2.09}, "gap_eV": {"r²SCAN+rVV10": 1.42, "HSE06-D3(BJ)": 2.01}, "band_edges_from_the_vacuum_eV": {"r²SCAN+rVV10": {"highest_filled": -3.84, "lowest_empty": -2.42}, "HSE06-D3(BJ)": {"highest_filled": -4.16, "lowest_empty": -2.14}}, "dipole_e_Å": 1.27, "positions_Å": "N1 1.99 -0.34 19.09; N3 -1.28 1.55 19.09; N5 1.99 3.44 19.09; Y15 0.90 1.55 18.78; N27 0.90 1.55 16.44"}, {"state": "Y in the fourth atomic layer", "formula": "Al₆₂YN₆₃H₁₈", "forms_relaxed_by_dft": 2, "bonded_neighbours_Å": {"Y41": "N31 2.15, N30 2.15, N53 2.18, N27 2.20"}, "bader_charges_e": {"Y41": 1.97}, "gap_eV": {"r²SCAN+rVV10": 1.61, "HSE06-D3(BJ)": 2.22}, "band_edges_from_the_vacuum_eV": {"r²SCAN+rVV10": {"highest_filled": -4.22, "lowest_empty": -2.62}, "HSE06-D3(BJ)": {"highest_filled": -4.56, "lowest_empty": -2.34}}, "dipole_e_Å": 1.05, "positions_Å": "N27 0.74 1.27 16.69; N30 3.83 3.10 16.42; N31 0.77 4.87 16.42; Y41 1.75 3.04 15.85; N53 1.79 3.10 13.67"}, {"state": "Y in the sixth atomic layer", "formula": "Al₆₂YN₆₃H₁₈", "forms_relaxed_by_dft": 2, "bonded_neighbours_Å": {"Y66": "N52 2.16, N53 2.17, N56 2.17, N78 2.18, N30 2.85"}, "bader_charges_e": {"Y66": 1.97}, "gap_eV": {"r²SCAN+rVV10": 1.5, "HSE06-D3(BJ)": 2.12}, "band_edges_from_the_vacuum_eV": {"r²SCAN+rVV10": {"highest_filled": -4.11, "lowest_empty": -2.6}, "HSE06-D3(BJ)": {"highest_filled": -4.45, "lowest_empty": -2.33}}, "dipole_e_Å": 1.09, "positions_Å": "N30 3.57 3.12 16.24; N52 4.61 1.32 13.98; N53 1.49 3.09 14.01; N56 4.64 4.91 14.01; Y66 3.57 3.12 13.39; N78 3.59 3.10 11.22"}]}, "run_times": ["r²SCAN+rVV10 relaxation in our DFT code, with the learned potential PET-MAD choosing the steps, 7 runs (144 atoms): 81 to 244 s each on 16 vCPUs (AMD EPYC, Intel Xeon).", "r²SCAN+rVV10 single point in our DFT code, with a search for lower electronic states, 7 runs (144 atoms): 200 to 510 s each on 16 vCPUs (AMD EPYC, Intel Xeon).", "rev-vdW-DF2 single point in our DFT code, with a search for lower electronic states, 4 runs (144 atoms): 87 to 214 s each on 16 vCPUs (Intel Xeon).", "RPBE single point in our DFT code, with a search for lower electronic states, 4 runs (144 atoms): 100 to 147 s each on 16 vCPUs (Intel Xeon).", "HSE06-D3(BJ) single point in our DFT code, with a search for lower electronic states, 4 runs (144 atoms): 17 to 25 s each on one H100.", "ωB97M-V single point in our DFT code, with a search for lower electronic states, 4 runs (144 atoms): 40 to 42 s each on one H100."]}